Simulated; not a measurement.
{"formula": "AgZn3GaS5", "space_group": "P1", "property": "point defect", "of": {"defect": "Li on Zn's site", "site": ["Zn", "1a", 0.0056, 0.7866, 0.407]}, "method": {"name": "HSE06 supercell at one k-point, with the atoms held where r²SCAN left them after a search in PBEsol, and corrected for its size", "program": "VASP 6.6.1, with our DFT code for the band gap and the permittivities, and pydefect 0.10.1 for the correction", "known_error": "Only two deep acceptors' levels were checked, which were 0.06 and 0.13 eV deeper than measured; it binds localised holes less deeply than our study in r²SCAN, by up to 2 eV in the widest gaps."}, "notes": ["Only the nearest neighbours are listed, so longer bonds may be left out.", "The remaining notes are on the crystal's structure and ground state.", "r²SCAN puts Cu's and Ag's filled d levels too high, so such a compound's gap is typically 0.6 to 1.1 eV too narrow, and can close."], "caution": "Some of these results are doubtful; see the notes after them.", "values": {"host_band_gap_eV": 2.85, "stable_charges": [0, -1], "further_charges_may_be_stable": true, "transition_levels": [{"charges": "0/-1", "above_valence_band_eV": null, "below_conduction_band_eV": null}]}, "structure": {"cell": {"a": 6.339, "b": 6.667, "c": 10.193, "alpha": 70.97, "beta": 90, "gamma": 89.96}, "sites": [["Ag", "1a", 0, 0, 0], ["Ag", "1a", 0.4981, 0.1329, 0.4015], ["Zn", "1a", 0.0056, 0.7866, 0.407], ["Zn", "1a", 0.0064, 0.4077, 0.1982], ["Zn", "1a", 0.497, 0.3434, 0.9973], ["Zn", "1a", 0.5087, 0.9243, 0.8072], ["Zn", "1a", 0.512, 0.5241, 0.6027], ["Zn", "1a", 1.0029, 0.596, 0.8029], ["Ga", "1a", 0.0052, 0.1915, 0.6002], ["Ga", "1a", 0.5057, 0.7268, 0.2027], ["S", "1a", 0.1007, 0.1283, 0.4016], ["S", "1a", 0.1356, 0.5154, 0.6051], ["S", "1a", 0.1349, 0.3567, 1.0011], ["S", "1a", 0.1393, 0.9303, 0.784], ["S", "1a", 0.1457, 0.7206, 0.2161], ["S", "1a", 0.6025, 0.9985, 0.0085], ["S", "1a", 0.6338, 0.6, 0.7976], ["S", "1a", 0.6369, 0.7737, 0.4], ["S", "1a", 0.6377, 0.4181, 0.1877], ["S", "1a", 0.6456, 0.1926, 0.6179]], "relaxed_in": "r²SCAN", "starting_structure": "a calculated one from the Materials Project"}, "ground_state": {"method": "r²SCAN", "program": "our DFT code", "energy_above_hull_meV_per_atom": 13, "magnetic_order": "none"}, "notes_on_the_results": {"notes": ["Charges from +1 to −1 were calculated, in a supercell of 80 atoms whose images lie 12.0 Å apart. There, at one mean-value k-point, away from Γ, VASP relaxed twelve defect structures with PBEsol, and then, with r²SCAN, the best at each charge that the defect held. A relaxation stops, often at its first step in the second functional, once it is predicted to gain under 4 meV more in the first or 8 meV in the second, and that gain is counted. One that runs out of steps may have up to 50 meV left. The size correction (after Kumagai and Oba) uses a static permittivity of 8.5 to 8.9 by axis. Of three sites it is on the one that is lowest at a charge of −1, by 0.13 and 0.23 eV in PBEsol. Its other charges were started only there, and on another site its levels may differ. Of the six sites that Zn has, only three were calculated.", "VASP then ran HSE06 on two of the defect's structures and on the perfect cell, with the atoms held. Those are the states that were stable in r²SCAN or might become so, and the hybrid hasn't tested any other charge. The valence-band top is the perfect cell's highest level, moved by r²SCAN's step from its k-point to the true top, and the gap of 2.9 eV is HSE06's by our DFT code.", "As the Fermi level rises through the gap, the defect's charge goes from 0 to −1. (0/−1) isn't settled: at a charge of 0, the study in r²SCAN, with self-interaction taken out, traps its hole, and the hybrid binds it less than that study does, and by under 0.6 eV if at all, on a structure from that study. It isn't known whether the defect can turn positive.", "Counting from the valence-band top, the study from r²SCAN's energies, in the same gap, has (0/−1) at 0.38 eV. That study's energy at a charge of 0 isn't plain r²SCAN's, whose self-interaction tends to spread a carrier. The trapped hole's energy is taken from its orbital, as calculated in the same structure without that carrier.", "At a charge of −1, it has 4 S at 2.35 to 2.43 Å, where Zn had 4 S at 2.31 to 2.38 Å.", "With self-interaction taken out, the study in r²SCAN traps a hole 0.38 eV from the valence-band top, at a charge of 0. Methods can differ by half an eV or more on such a carrier, even on one structure.", "These further numbers aren't settled. A state at a charge of 0 isn't counted, since a carrier is bound less than in r²SCAN with its self-interaction taken out. If it is counted, then by HSE06's own states, at 0 and −1, (0/−1) lies 0.15 eV above the valence-band top.", "No starting structure put a second hole into the first one's distortion, so a state with two may lie lower than any here, which would deepen its level or add one.", "HSE06 often makes so wide a gap too narrow, by a few tenths of an eV or, in the widest, by over 2 eV, so levels may lie further from one edge or both than is given, and one just inside the true gap may be missed."]}, "run_times": {"this_property": ["Our DFT code, r²SCAN single point (20 atoms, 24 k-points): 15 s on 4 vCPUs (AMD EPYC 9R45).", "Our DFT code, HSE06 single point (20 atoms, 24 k-points): 3.4 min on 16 vCPUs (AMD EPYC).", "Our DFT code, r²SCAN single point with band energies (20 atoms, 75 k-points, bands at 4 k-points): 51 s on 4 vCPUs (AMD EPYC 9R45).", "Our DFT code, r²SCAN DFPT Γ-point phonons, permittivity and Born charges with their ground state (20 atoms, 36 k-points, further k-points of its own for the field's response): 3.8 min on 16 vCPUs (AMD EPYC).", "pydefect, finite-size charge corrections, 17 runs: 2 to 3 s each on 4 vCPUs, summing to 38 s.", "Its runs, timed or not, include those on the perfect crystal, and the semilocal search for the defect's structures."]}}